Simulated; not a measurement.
{"formula": "RbCaUI6", "space_group": "P-31c", "property": "orbital make-up of the electronic states", "method": {"name": "r²SCAN+U (U = 1 eV on uranium), with Löwdin's projections of the states", "program": "dft", "known_error": "We haven't tested it with a U on an f shell, and without a U another choice of orbitals often changes a share by 10 to 60% of itself, and typically moves a centre by 0.1 eV, or by 0.3 for an early metal's d and 0.7 for a metal's p."}, "notes": ["The DFT code projects the states on free atoms' orbitals, made orthogonal by Löwdin's method, and our own script averages over energy, so counts and shares are approximate.", "A shell's centre is the mean energy of the middle 80% of its filled states, over all its element's atoms, and its marks are the means around their 10% and 90% points. Its count includes its share of the bonds, so a formally empty shell has one too.", "Energies are from the valence-band top, and states are counted down to −12 eV, or −17 for Rb 4p, U 6d and I 5p. A shell may have gaps between its marks, so its centre is a mean and needn't be a level. Weight in a distant band can pull a mark far out, and the centre too.", "The U lowers the filled states of the shell that it acts on and raises the empty ones, so these figures depend on its size.", "In reality the 5f states of U are much changed by spin–orbit coupling and by correlation, which are left out, so their figures are only a rough guide.", "The shares of the highest filled and the lowest empty state are means over any states that are degenerate with them. Those within 0.3 eV can differ, since a flatter band nearby can outweigh that state.", "The rest of the states lies in shells that aren't named, such as most elements' outer s, or in no orbital, as between the atoms. Most metals' empty p shells aren't projected on, so their neighbours' counts and shares take in part of that weight.", "The empty d shell of Ca is projected on for the shares, and not for the counts.", "The d shells of Ca and U are wide enough to take in part of the neighbours' states, so their weight in the filled states can be too high.", "These states are calculated without spin–orbit coupling, which would split I 5p and Rb 4p.", "The remaining notes are on the crystal's structure and ground state.", "The ground state's moments on uranium are the spins alone, without the orbital moments that spin–orbit coupling brings. The real moments on uranium, and their order, may be quite different, or they may vanish.", "In our tests on UO₂, CeO₂ and CeF₃, the gap in r²SCAN+U was about 1 to 3 eV too narrow (against the measured gaps in Chen and Kaltsoyannis, J. Phys. Chem. C 126, 11426, 2022; Lukens et al., Chemical Science, 2023; and Itoh et al., Journal of Luminescence, 2009).", "With spin–orbit coupling a gap in r²SCAN+U is usually too narrow, so it needn't be nearer the real one than the gap without.", "r²SCAN+U can choose the wrong magnetic order, or give one to a crystal that really has none."], "caution": "The crystal's structure or ground state is in some doubt; see the notes after the results.", "values": {"filled_shells": {"Rb 4p": {"electrons_per_atom": 6.0, "centre_eV": -11.22, "lower_mark_eV": -11.3, "upper_mark_eV": -11.2}, "U 6d": {"electrons_per_atom": 1.8, "centre_eV": null, "lower_mark_eV": null, "upper_mark_eV": -2.2}, "U 5f": {"electrons_per_atom": 3.2, "centre_eV": -0.07, "lower_mark_eV": -1.3, "upper_mark_eV": 0.0}, "I 5p": {"electrons_per_atom": 5.5, "centre_eV": -2.39, "lower_mark_eV": -3.3, "upper_mark_eV": -1.7}}, "shares_within_0.3_eV_of_the_valence_band_top_percent": {"U 5f": 94, "I 5p": 5}, "shares_within_0.3_eV_of_the_conduction_band_bottom_percent": {"U 5f": 59, "U 6d": 26, "I 5p": 5, "Ca 3d": 4, "the rest": 5}, "shares_of_the_highest_filled_state_percent": {"U 5f": 93, "I 5p": 7}, "shares_of_the_lowest_empty_state_percent": {"U 6d": 39, "U 5f": 38, "Ca 3d": 11, "I 5p": 4, "the rest": 8}, "other_spins_edge_below_the_valence_band_top_eV": 1.55, "other_spins_edge_above_the_conduction_band_bottom_eV": 0.52, "top_and_bottom_have_opposite_spins": false}, "structure": {"cell": {"a": 8.115, "c": 15.853}, "sites": [["Rb", "2b", 0, 0, 0], ["Ca", "2c", "1/3", "2/3", 0.25], ["U", "2d", "2/3", "1/3", 0.25], ["I", "12i", -0.0014, 0.3685, 0.6351]], "relaxed_in": "r²SCAN+U (U = 1 eV on uranium)", "starting_structure": "a calculated one from the Alexandria database"}, "ground_state": {"method": "r²SCAN+U", "program": "dft", "energy_above_hull_meV_per_atom": 16, "magnetic_order": "ferromagnetic", "kind_of_order_is_decided_in_this_method": false}, "notes_on_the_results": {"notes": ["Part of U 6d lies far down, among the s bands, which pull its lower mark down to −12.5 eV, and can pull its centre too, which comes out at −3.90 eV, so neither is given as a value.", "The highest energy at which Rb 4p holds most of the states is −11.14 eV, and the next band begins 7.40 eV above that.", "The remaining notes are on the crystal's structure and ground state.", "The magnetic order is undecided, since the lowest states are too close to rank with confidence. The spins lie 8.1 Å or more apart and hardly couple, so they would be paramagnetic at all but the lowest temperatures.", "The electrons with a U may settle in several states, and this is the lowest that a search found in this cell.", "The ground state's band edges weren't searched for again with spin–orbit coupling, so its gap with that may be too wide."]}, "run_times": {"this_property": ["r²SCAN+U single point with density of states, 2 runs (18 atoms, 48 k-points, 256-point k-mesh for the density of states, spin-polarised): 75 s to 1.7 min each on 16 vCPUs (AMD EPYC).", "Of these, the runs added for the analysis of the shells (methods run: r²SCAN+U) used 27 vCPU-minutes.", "Of these, the runs added for the analysis of the band edges (methods run: r²SCAN+U) used 20 vCPU-minutes.", "A calculation may also rest on runs that weren't added for it."]}}